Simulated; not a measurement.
{"formula": "Cu3PSe3S", "space_group": "Cm", "property": "point defect", "of": {"defect": "Cr on Cu's site", "site": ["Cu", "4b", 0.0215, 0.2646, 0.5257]}, "method": {"name": "r²SCAN supercell at one k-point, searched from several starting structures in PBEsol, corrected for its size, and set against HSE06's band edges", "program": "VASP 6.6.1, with our DFT code for the band edges and the permittivity, and pydefect 0.10.1 for the correction", "known_error": "Twenty-nine levels of Ti to Cu, nearly all in tetrahedral semiconductors, were 0.2 eV from measured ones on average, but both in gaps of over 3.5 eV were 0.8 too high; formation energies were 0.5 eV off for Schottky and Frenkel pairs, nearly all in halides, and a like calculation of neutral oxygen vacancies was 0.8 eV off."}, "notes": ["Where Cr has a partly filled d or f shell, its levels are less sure, since r²SCAN misplaces such a shell.", "The remaining notes are on the crystal's structure and ground state.", "r²SCAN puts Cu's and Ag's filled d levels too high, so such a compound's gap is typically 0.6 to 1.1 eV too narrow, and can close."], "caution": "Some of these results are doubtful; see the notes after them.", "structure": {"cell": {"a": 7.631, "b": 7.695, "c": 6.525, "beta": 125.21}, "sites": [["Cu", "2a", 0, 0, 0], ["Cu", "4b", 0.0215, 0.2646, 0.5257], ["P", "2a", 0.5215, 0, 0.0083], ["Se", "2a", 0.1551, 0, 0.7593], ["Se", "4b", 0.1388, 0.2603, 0.2568], ["S", "2a", 0.6315, 0, 0.7748]], "relaxed_in": "r²SCAN", "starting_structure": "a calculated one from the Open Quantum Materials Database"}, "values": {"host_band_gap_eV": 1.13, "stable_charges": [1, 0], "transition_levels": [{"charges": "+1/0", "above_valence_band_eV": 0.66, "below_conduction_band_eV": 0.47}], "formation_energy_with_fermi_level_at_valence_band_top_eV": {"+2": 1.71, "+1": 1.33, "0": 1.99, "-1": 3.43, "-2": 5.09}, "formation_energy_with_fermi_level_in_mid_gap_eV": 1.9, "growth_for_these_energies": {"favours_the_defect": "most", "chemical_potentials_from_elements_at_0_K_eV": {"Cr": -2.05, "Cu": -0.34}, "in_equilibrium_with": ["the phases into which the crystal would decompose, in its place", "solid Cu₃PSe₄ from the Materials Project", "solid CuCr₂Se₄ from the Materials Project", "solid CuP₂Se from OQMD", "solid CuCrP₂Se₆ from the Materials Project"]}, "unpaired_electrons": {"+1": 4, "0": 5}, "capture_of_a_carrier": {"charge_before": 0, "captures": "hole", "zero_phonon_line_eV": 0.66, "relaxation_energy_eV": 0.07, "mean_phonon_energy_meV": null, "huang_rhys_factor": null, "classical_barrier_to_nonradiative_capture_eV": null, "emission_peak_if_radiative_eV": 0.59, "emission_width_at_300_K_eV": 0.15}}, "ground_state": {"method": "r²SCAN", "program": "our DFT code", "energy_above_hull_meV_per_atom": 11, "magnetic_order": "none"}, "notes_on_the_results": {"notes": ["Charges from +3 to −3 were calculated, in a supercell of 48 atoms whose images lie 10.1 Å apart. There, at one mean-value k-point, away from Γ, VASP relaxed 41 defect structures with PBEsol, and then, with r²SCAN, the best at each charge that the defect held. A relaxation stops, often at its first step in the second functional, once it is predicted to gain under 4 meV more in the first or 8 meV in the second, and that gain is counted. One that runs out of steps may have up to 50 meV left. The size correction (after Kumagai and Oba) uses a static permittivity of 12.4 to 13.0 by axis, from our DFT code's perturbation theory with r²SCAN. That functional gives this crystal a direct gap of only 0.52 eV, so the permittivity is a rough one, from a coarse k-mesh that avoids the points of high symmetry. Of two sites it is on the one that is lowest at a charge of +3, by 0.28 eV in PBEsol. Its other charges were started only there, and on another site its levels may differ.", "Aligned by the mean electrostatic potential, HSE06's valence-band top lies 0.55 eV below r²SCAN's, and its conduction-band bottom 0.15 eV above r²SCAN's, whose gap is 0.43 eV with the supercell's settings. Unless it is said below, a deep level stays put while those edges move, so its depth changes by that edge's shift.", "No negative state was found to be stable in the gap (though the crossing (0/−1) lies only 0.31 eV inside the conduction band).", "At a charge of +1, with four unpaired electrons and 90% of the atoms' spin on one Cr, it has 1 S at 2.34 Å and 3 Se at 2.47 to 2.54 Å, where Cu had 1 S at 2.25 Å and 3 Se at 2.39 Å. At a charge of 0, with five unpaired electrons and 89% of the atoms' spin on one Cr, it has 1 S at 2.36 Å and 3 Se at 2.50 to 2.52 Å, where Cu had 1 S at 2.25 Å and 3 Se at 2.39 Å.", "These energies put the crystal 9 meV per atom above its competing phases of other formulas, which is within the functional's error, so it is taken as level with them, which narrows the chemical potentials' range or fixes them.", "At a charge of 0 the defect can capture a hole from the valence-band top, which frees 0.66 eV. The atoms then move, by 2.2 amu^½ Å in mass-weighted distance, and give 0.07 eV to phonons, so the emission peaks at 0.59 eV. They relax too little within the cell for the phonons' energy to be told from noise, but by a classical estimate the band is 0.15 eV wide at half its height at 300 K. As it came, that energy is 25 meV, for a Huang–Rhys factor of 3.0, which is only for information. The two states' parabolas cross 1.2 eV up, which is the classical barrier to capture without light. Any error in HSE06's gap passes into these energies. This isn't the light of a transition within Cr's own d or f shells, which wasn't calculated. With so little relaxation the barrier can't be told from noise either. In our tests in GaN, this method's emission peaks were 0.15 to 0.9 eV too low.", "These numbers aren't settled, and are only for information. With the Fermi level at the valence-band top, the formation energy came out at 2.88 eV at a charge of +3.", "With the Fermi level at the valence-band top, the formation energy is 6.85 eV at a charge of −3. By these runs that charge is never stable, and in a larger cell the defect may not keep it.", "At a charge of +2 and −2, where it isn't stable, the last carriers may be the band's own, which only so small a cell holds near the defect. Only the nearest neighbours are listed, so longer bonds may be left out.", "The remaining notes are on the crystal's structure and ground state.", "The crystal lies 11 meV per atom above another structure of this formula, one from our own calculations in space group Pmn2_1."]}, "run_times": {"this_property": ["Our DFT code, r²SCAN single point (8 atoms, 60 k-points): 7 s on 4 vCPUs (Intel Xeon 6975P-C).", "Our DFT code, HSE06 single point with band energies (8 atoms, 100 k-points, bands at 3 k-points): 86 s on 16 vCPUs (AMD EPYC).", "Our DFT code, r²SCAN single point with band energies (8 atoms, 128 k-points, bands at 4 k-points): 14 s on 4 vCPUs (AMD EPYC).", "Our DFT code, r²SCAN DFPT permittivity and Born charges with their ground state (8 atoms, 60 k-points): 2.8 min on 16 vCPUs (AMD EPYC).", "Our DFT code, r²SCAN DFPT Γ-point phonons with their ground state (8 atoms, 60 k-points): 11 min on 16 vCPUs (AMD EPYC).", "pydefect, finite-size charge corrections, 52 runs: 2 to 3 s each on 4 vCPUs (AMD EPYC), summing to 2.0 min.", "Its runs, timed or not, include those on the perfect crystal, and any on an element, but not those behind its hull of competing phases."]}}